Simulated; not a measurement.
{"formula": "C5H10ErNO8", "space_group": "P2_1", "property": "surface energy and band edges", "of": {"face": "(1 0 -2)", "termination": "H (out of HO), with H at 0.33 Å, O (out of 3 O) at 0.64 Å, H2N (out of H4NO) at 0.83 Å, half a plane of C at 1.02 Å, CH at 1.30 Å, H at 1.43 Å, H (out of CHO) at 1.70 Å, O (out of HO2) at 1.87 Å, HO (out of HO2) at 2.07 Å, CO (out of CHO) at 2.21 Å, half a plane of C at 2.91 Å, H2O (out of H4NO) at 3.17 Å, 2 O (out of 3 O) at 3.31 Å, Er at 3.68 Å, C at 3.78 Å, O (out of HO) at 3.89 Å and HO at 4.03 Å beneath it as cut"}, "method": {"name": "r²SCAN+rVV10 on a slab, with HSE06 for the band edges that are marked so", "program": "our DFT code", "known_error": "In our tests on ten faces, ionisation energies were on average 0.4 eV off in HSE06 and 0.8 in r²SCAN, and up to 1.1 and 1.7 too low (MgO), and seven faces' affinities 0.3 and 0.4 eV off on average, and up to 0.9 and 1.2; the surface energy is untested."}, "notes": ["The band edges are the crystal's own, and leave out the face's states in the gap.", "The cut isn't flat, but goes round some atoms.", "The cut breaks 3.7 Er–O (2.36 to 2.37 Å) and 1.8 C–O (1.26 Å) bonds per nm², besides 1.8 H···O (1.99 Å) hydrogen bonds, for the two new faces together.", "The band edges leave out the 4f levels of Er, which may really lie in the gap and set the ionisation energy or the affinity.", "The slab is bare and stoichiometric. A learned potential (PET-OMat) chose its cut and starting positions, from which r²SCAN+rVV10 relaxed it, with its middle held. A reconstruction may have been missed.", "The remaining notes are on the crystal's structure and ground state.", "Er is calculated as trivalent, with its 4f electrons held in the core, so their moment and levels are left out. Its PAW file is pslibrary's, regenerated with an added f projector that was set by agreement with VASP.", "The gap in r²SCAN+rVV10 is usually too narrow, but the 4f levels that are left out, above all Pr's and Tb's, can really lie inside a wide gap, and make the real one narrower still."], "caution": "Some of these results are doubtful; see the notes after them.", "structure": {"cell": {"a": 6.555, "b": 7.526, "c": 9.041, "beta": 100.54}, "sites": [["N", "2a", 0.158, -0.0062, 0.1934], ["H", "2a", 0.0654, 0.3958, 0.9852], ["H", "2a", 0.0907, 0.625, 0.9425], ["H", "2a", 0.0625, 0.7916, 0.433], ["H", "2a", 0.1638, 0.4581, 0.8221], ["H", "2a", 0.1582, 0.0558, 0.2967], ["H", "2a", 0.1718, 0.4011, 0.2697], ["H", "2a", 0.2112, 0.8646, 0.2153], ["H", "2a", 0.2574, 0.0578, 0.1348], ["H", "2a", 0.4186, 0.5914, 0.6051], ["H", "2a", 0.3963, 0.8201, 0.0324], ["Er", "2a", 0.3392, 0.0402, 0.7062], ["C", "2a", 0.0279, 0.7343, 0.5371], ["C", "2a", 0.056, 0.4932, 0.8955], ["C", "2a", 0.1511, 0.5437, 0.2457], ["C", "2a", 0.433, 0.4478, 0.5848], ["C", "2a", 0.4957, 0.2526, 0.0285], ["O", "2a", 0.0282, 0.1079, 0.7759], ["O", "2a", 0.112, 0.1164, 0.4756], ["O", "2a", 0.1279, 0.7892, 0.6597], ["O", "2a", 0.311, 0.6347, 0.2407], ["O", "2a", 0.3609, 0.3438, 0.6711], ["O", "2a", 0.3887, 0.1279, 0.9618], ["O", "2a", 0.4777, 0.9006, 0.5209], ["O", "2a", 0.4854, 0.3047, 0.1587]], "relaxed_in": "r²SCAN+rVV10", "starting_structure": "a measured one from the Crystallography Open Database", "slab": {"atoms": 250, "thickness_A": 20.1, "surface_cell": {"a": 7.53, "b": 14.5, "gamma": 90.0}}}, "values": {"surface_energy_J_per_m2": 0.39, "ionisation_energy_eV": 6.73, "electron_affinity_eV": 1.65, "ionisation_energy_hse06_eV": 7.53, "electron_affinity_hse06_eV": 1.09, "gap_at_face_eV": 4.87, "filled_surface_states_above_valence_top_eV": 0.2, "tensile_surface_stress_averaged_over_directions_N_per_m": -0.1, "outer_atoms_move_out_from_slab_middle_A": {"H": -0.31}}, "ground_state": {"method": "r²SCAN+rVV10", "program": "our DFT code", "energy_above_hull_meV_per_atom": 120, "magnetic_order_without_4f_moments": "none"}, "notes_on_the_results": {"notes": ["Relaxing moves H atoms by up to 2.3 Å, so the values are of a face that has rearranged, and may no longer end as it was cut.", "The surface energy isn't converged with thickness: a thinner slab gives 0.44 J/m².", "The surface stress isn't converged with thickness: a thinner slab gives 0.2 N/m."]}, "run_times": {"this_property": ["The learned potential PET-OMat, first guess at the structure, which DFT may not use (50 atoms): 19 s on 4 vCPUs (AMD EPYC).", "The learned potential PET-OMat, screening and relaxations of candidate slabs, 6 runs: from 8 s (at most 128 atoms) to 24 min (at most 200 atoms, 8 faces) on 16 vCPUs, summing to 66 min.", "Our DFT code, r²SCAN+rVV10 relaxation in a fixed cell, 6 runs (cell with vacuum): from 41 s (100 atoms, 9 k-points, 9 steps) to 3.9 min (150 atoms, 6 k-points, 13 steps) on 16 vCPUs, summing to 15 min.", "Our DFT code, r²SCAN+rVV10 single point, 12 runs: from 8 s (50 atoms, 30 k-points) to 94 s (250 atoms, 6 k-points, cell with vacuum) on 16 vCPUs, summing to 6.4 min.", "Our DFT code, r²SCAN+rVV10 single point with band energies, 4 runs: from 9 s (50 atoms, 24 k-points, bands at 1 k-point) to 5.0 min (250 atoms, 6 k-points, bands at 14 k-points, cell with vacuum) on 16 vCPUs (AMD EPYC), summing to 9.0 min.", "Our DFT code, r²SCAN+rVV10 single point with band energies (50 atoms, 12 k-points, bands at 1 k-point): 15 s on 4 vCPUs (AMD EPYC).", "Our DFT code, HSE06 single point with band energies (50 atoms, 12 k-points, bands at 2 k-points): 2.7 min on 16 vCPUs (AMD EPYC).", "Our DFT code, HSE06 single point (100 atoms, 4 k-points, cell with vacuum): 41 min on 16 vCPUs (AMD EPYC).", "Our DFT code, HSE06 single point, 2 runs (150 atoms, 2 k-points, cell with vacuum): 29 to 38 min each on 32 vCPUs (AMD EPYC).", "Together these used 73 vCPU-hours.", "These runs were for 3 cuts of its faces together."]}}